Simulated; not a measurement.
{"formula": "TlAg2CaCl8", "space_group": "P2/m", "property": "Bader charges", "method": {"name": "r²SCAN+rVV10, with Bader's analysis of the density", "program": "our DFT code", "known_error": "In our tests on over 100 crystals, our DFT code's and VASP's mean charges of an element differed by 0.01 e in the median, and by about 0.3 e at most, in perchlorates, where our DFT code's match a calculation with all the electrons."}, "notes": ["Sites are numbered by element in the order of the structure's list, and are given only where an element's atoms differ by 0.05 e or more.", "A Bader charge is not an oxidation state: in a salt it's usually smaller, and in an alloy it also counts how the atoms share the space.", "Our own script averages the atoms' charges, and gives any maximum of the density on a bond between two like atoms of a non-metal or metalloid to those atoms.", "The values leave out spin–orbit coupling.", "The remaining notes are on the crystal's structure and ground state.", "r²SCAN+rVV10 can choose the wrong magnetic order, or give one to a crystal that really has none."], "caution": "The crystal's structure or ground state is in some doubt; see the notes after the results.", "values": {"mean_charges_e": {"Tl": 1.37, "Ag": 0.78, "Ca": 1.6, "Cl": -0.57}, "charges_of_unlike_sites_e": {"Cl1": -0.48, "Cl2": -0.58, "Cl3": -0.6}, "mean_basin_volumes_Å3": {"Tl": 18.1, "Ag": 18.0, "Ca": 13.1, "Cl": 29.9}}, "structure": {"cell": {"a": 6.106, "b": 7.791, "c": 6.485, "beta": 94.23}, "sites": [["Tl", "1a", 0, 0, 0], ["Ag", "2l", 0.5, 0.2521, 0.5], ["Ca", "1b", 0, 0.5, 0], ["Cl", "2m", 0.2698, 0, 0.3495], ["Cl", "2n", 0.2641, 0.5, 0.3566], ["Cl", "4o", 0.2358, 0.238, 0.8488]], "relaxed_in": "r²SCAN+rVV10", "starting_structure": "a calculated one from the Alexandria database"}, "ground_state": {"method": "r²SCAN+rVV10", "program": "our DFT code", "energy_above_hull_meV_per_atom": 31, "magnetic_order": "antiferromagnetic"}, "notes_on_the_results": {"notes": ["The remaining notes are on the crystal's structure and ground state.", "In r²SCAN+rVV10, a gap as narrow as this crystal's is often half the real one, or less."]}, "run_times": {"this_property": ["Our DFT code, r²SCAN+rVV10 single point with Bader charges (24 atoms, 144 k-points, spin-polarised): 1.9 min on 16 vCPUs (Intel Xeon)."]}}